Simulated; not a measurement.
{"formula": "LaYH2Cl4", "space_group": "P-6m2", "property": "spin–orbit splittings at the band edges", "method": {"name": "r²SCAN with spin–orbit coupling", "program": "dft", "known_error": "In our tests on 11 semiconductors with no atom heavier than tellurium, r²SCAN's split-off energies were typically 5% under the measured ones (in Carrier and Wei, arXiv:cond-mat/0403409), while its gaps are usually too narrow, and its spin splittings have had only one test against measurement (Sakano et al., arXiv:1205.3005)."}, "notes": ["The bands, and so the gap, were made self-consistent with spin–orbit coupling, with no atom moved.", "Coordinates of k are in the reciprocal axes of the conventional cell.", "The remaining notes are on the crystal's structure and ground state.", "The gap of a halide in r²SCAN+rVV10 is typically 25 to 35% too narrow, by our tests."], "values": {"r²SCAN_gap_without_the_coupling_eV": 4.36, "r²SCAN_gap_with_the_coupling_eV": 4.37, "valence_top_at": "near k = (0.07, 0.06, 0.5)", "conduction_bottom_at": "Γ", "valence_spin_splitting_meV": 1, "conduction_spin_splitting_meV": 0, "conduction_spin_splitting_coefficient_α_eV_Å": "under 0.05"}, "structure": {"cell": {"a": 3.884, "c": 12.918}, "sites": [["La", "1a", 0, 0, 0], ["Y", "1b", 0, 0, 0.5], ["H", "1c", "1/3", "2/3", 0], ["H", "1f", "2/3", "1/3", 0.5], ["Cl", "2h", "1/3", "2/3", 0.3682], ["Cl", "2i", "2/3", "1/3", 0.1422]], "relaxed_in": "r²SCAN+rVV10", "starting_structure": "a calculated one from the Open Quantum Materials Database"}, "ground_state": {"method": "r²SCAN+rVV10", "program": "dft", "energy_above_hull_meV_per_atom": 44, "magnetic_order": "none"}, "notes_on_the_results": {"notes": ["Without the coupling, neither edge is a threefold level that lies clear of the other bands, so no split-off energy is given.", "Spins at the valence edge: the band's two branches lie 1.2 meV apart. The edge is a valley away from the k-points at which time reversal makes them meet, so it has no linear coefficient.", "Spins at the conduction edge: the band's two branches lie within 1 meV of each other. Near Γ they have no splitting that is linear in k, or one with a coefficient under 0.05 eV Å."]}, "run_times": {"this_property": ["r²SCAN single point, 2 runs (8 atoms): 7 s (300 k-points) and 8 s (72 k-points) on 4 vCPUs (Intel Xeon).", "r²SCAN single point with band energies, 2 runs (8 atoms, 72 k-points): 6 s (bands at 13 k-points) and 17 s (bands at 64 k-points) on 4 vCPUs (Intel Xeon).", "r²SCAN+SOC single point with band energies (8 atoms, 72 k-points, with a search for the band edges over many further k-points): 10 s on 16 vCPUs (Intel Xeon).", "Together these used 5.2 vCPU-minutes."]}}